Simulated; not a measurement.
{"fragment": "C2H5", "formula": "C2H5", "face": "RuAl(110)", "about": "Part of a network of reactions for the thermal atomic layer deposition of RuAl on itself. The slab was cut from the crystal at rev-vdW-DF2's lattice (a = 2.993 Å), and is 6.3 Å thick, with its lowest 50% of atoms held and Al and Ru outermost. In rev-vdW-DF2 its surface energy is 42% above that of the lowest face that was tried, (100), at chemical potentials midway between those of the film's equilibria with its two neighbouring solids. In rev-vdW-DF2's tests of this slab with Cl, CO and an adatom, a finer k-mesh than the energies' moved an energy of adsorption by up to 0.007 eV (0.4%), a wider cell (where the site was the same) by 0.01 eV (0.6%), and more held layers by 0.05 eV (2.7%), where the percentages are of those energies' mean size. The clean slab has no moment in rev-vdW-DF2, but r²SCAN+rVV10 has a magnetic state that is 1 meV an atom lower, which isn't used.", "method": "Plane-wave PAW DFT. rev-vdW-DF2 made the structures and vibrations, from starts that learned potentials proposed, and r²SCAN+rVV10, optB88-vdW and RPBE are single points on those structures. optB88-vdW is close kin to rev-vdW-DF2, so their agreement shows little, and RPBE has no dispersion, so it binds large fragments too weakly. A star marks what is adsorbed. Each fragment is alone in its cell on a clean face, where a film that grows is crowded and rough. Energies are electronic, with no zero-point energy unless they say so. The slab is Al32Ru32, with its lowest 32 atoms held, in a cell of 1.01 nm² by 22.5 Å, with a dipole correction. Its k-mesh is 2×2 shifted for structures and 3×3 for energies, which are extrapolated from a Gaussian smearing of 0.2 eV. Each energy had a search for lower electronic states. rev-vdW-DF2's also tested for a magnet, and the other methods have spin only where it found one. Free molecules and solids were relaxed in rev-vdW-DF2 too, in cells and meshes of their own, and each method has one cutoff for them and the slab. Atoms count as bonded within 1.22 times the sum of their covalent radii plus 0.1 Å, and hollows of different stacking aren't told apart. Wavenumbers are with the slab held still, so by the reduced mass the stretch of a bond to one of its atoms is too low, by up to about half where that atom is much the lighter.", "search": "The learned potential PET-MAD relaxed 40 starts, which were made by docking it at random sites. It then tried 16 changes to the lowest. Another learned potential relaxed 96 more starts. DFT relaxed 5 of the proposed structures.", "known_errors": ["Against 9 binding energies of H, O and small molecules on Ru, Rh and Ir, derived from measurements, the mean absolute error was 0.33 eV (29% of the mean size) in rev-vdW-DF2, 0.49 (43%) in r²SCAN+rVV10, 0.33 (29%) in optB88-vdW and 0.29 (25%) in RPBE. In rev-vdW-DF2, all of them were too strong. RPBE's error is mostly that of NH₃ and two alkanes, which it binds too weakly or not at all. In rev-vdW-DF2, 7 differences between them of over 0.2 eV (0.61 on average) were 25% off, and 100% had the right sign. So rev-vdW-DF2 missed our pass mark (0.2 eV and 25%, with differences under 50% off and 85% right in sign). Trends between faces are barely tested. No measured case had a halogen, a precursor or a large ligand, or was on Mo or a compound.", "A random 75 early fragments were searched again, about three times as hard and from another seed. In rev-vdW-DF2 that found a state over 0.1 eV lower (3% of a mean formation energy) in 6 of them, by at most 0.8 eV. The larger ones among them had had about 50 to 65 starts on PET-MAD, where later ones have 112."], "first_starts_that_became_something_else_on_PET-MAD": {"C2H4* + H*": 1}, "formation_energy_eV": {"reaction": "2 CH4(g) → C2H5* + 1.5 H2(g)", "rev-vdW-DF2": 0.79, "r²SCAN+rVV10": 0.74, "optB88-vdW": 0.91, "RPBE": 1.69, "range": "0.95 eV, 92% of their mean size (0.17 eV without RPBE)", "signs": "agree"}, "in_rev-vdW-DF2": {"bonded": "C to 1 Al and 2 Ru; H to 1 Ru (×2); C to 1 Ru", "bonds_to_the_slab_Å": {"C1–Ru(s)": [2.22, 2.34], "C1–Al(s)": [2.4], "H3–Ru(s)": [1.93], "C4–Ru(s)": [2.36], "H7–Ru(s)": [1.84]}, "own_bonds_Å": {"C1–H2": 1.1, "C1–H3": 1.17, "C1–C4": 1.5, "C4–H5": 1.1, "C4–H6": 1.1, "C4–H7": 1.2}, "bader_charge_e": -0.36, "bader_charges_e": {"C1": -0.39, "H2": 0.01, "H3": -0.0, "C4": -0.04, "H5": 0.04, "H6": 0.05, "H7": -0.02}, "work_function_eV": {"clean": 4.91, "with_it": 4.29}, "d_band_centre_of_the_bonded_atoms_when_clean_eV": -0.83, "largest_move_of_a_slab_atom_Å": 0.23, "wavenumbers_cm-1": "107 146 239 292 323 399 701 934 957 1032 1116 1201 1250 1346 1403 1586 1963 2270 2889 2965 3035", "poses_and_their_eV_above_it_on_the_structures_mesh": [["C to 1 Al and 2 Ru; H to 1 Ru (×2); C to 1 Ru", 0.0], ["C to 2 Ru; H to 1 Ru", 0.17]], "structure_Å": "C1 0.00 0.00 1.75; H2 0.81 -0.64 2.15; H3 -0.98 -0.61 1.92; C4 -0.05 1.30 2.50; H5 -1.04 1.54 2.91; H6 0.72 1.37 3.29; H7 0.21 2.29 1.87; Al(s) 1.28 -0.89 -0.07; Ru(s) -1.38 -0.80 0.04; Ru(s) 0.37 1.54 0.19"}, "run_times": ["a search for a fragment's poses with the learned potential PET-MAD (71 atoms): 154 s on 16 vCPUs (AMD EPYC).", "relaxations with a learned potential, and not DFT (71 atoms): 9 s on one shared H100.", "rev-vdW-DF2 relaxation of a slab, 6 runs (64 to 71 atoms): 22 to 219 s each on 16 vCPUs (AMD EPYC, Intel Xeon).", "rev-vdW-DF2 single point on a slab, with a search for lower electronic states, 3 runs (64 to 71 atoms): 40 to 566 s each on 16 vCPUs (Intel Xeon).", "r²SCAN+rVV10 single point on a slab, with a search for lower electronic states, 2 runs (64 to 71 atoms): 60 to 135 s each on 16 vCPUs (AMD EPYC, Intel Xeon).", "optB88-vdW single point on a slab, with a search for lower electronic states, 2 runs (64 to 71 atoms): 42 to 61 s each on 16 vCPUs (Intel Xeon).", "RPBE single point on a slab, with a search for lower electronic states, 2 runs (64 to 71 atoms): 19 to 22 s each on 16 vCPUs (AMD EPYC, Intel Xeon).", "rev-vdW-DF2 force constants of an adsorbate by finite differences in the DFT code, 2 runs (71 atoms): 294 to 390 s each on 16 vCPUs (Intel Xeon)."]}